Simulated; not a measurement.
{"formula": "Ti3Fe5P4", "space_group": "Pm", "property": "Bader charges", "method": {"name": "r²SCAN, with Bader's analysis of the density", "program": "our DFT code", "known_error": "In our tests on over 100 crystals, our DFT code's and VASP's mean charges of an element differed by 0.01 e in the median, and by about 0.3 e at most, in perchlorates, where our DFT code's match a calculation with all the electrons."}, "notes": ["Sites are numbered by element in the order of the structure's list, and are given only where an element's atoms differ by 0.05 e or more.", "A Bader charge is not an oxidation state: in a salt it's usually smaller, and in an alloy it also counts how the atoms share the space.", "Our own script averages the atoms' charges, and gives any maximum of the density on a bond between two like atoms of a non-metal or metalloid to those atoms.", "Electrons between the atoms, as in an electride, count as an atom's unless the density has a maximum there.", "The remaining notes are on the crystal's structure and ground state.", "r²SCAN puts the magnetic metals Cr, Fe and Co too low in energy beside many of their compounds, so one that has been made can seem unstable, most of all where that element is among its competing phases.", "In square sheets of Fe in tetrahedra, r²SCAN gives moments that are too large, and often a gap. Real crystals with such sheets are mostly metals, with smaller moments or, as in FeSe and LiFeAs, no magnetic order.", "r²SCAN can give a metal moments that are too large, or that the real one lacks, and can choose the wrong order."], "values": {"mean_charges_e": {"Ti": 1.43, "Fe": 0.17, "P": -1.29}, "charges_of_unlike_sites_e": {"Fe1": 0.02, "Fe2": 0.18, "Fe3": 0.56, "Fe4": 0.1, "Fe5": -0.01, "P1": -1.3, "P2": -1.15, "P3": -1.22, "P4": -1.48}, "mean_basin_volumes_Å3": {"Ti": 9.3, "Fe": 10.9, "P": 15.9}}, "structure": {"cell": {"a": 6, "b": 3.522, "c": 6.914, "beta": 91.83}, "sites": [["Ti", "1a", 0, 0, 0], ["Ti", "1a", 0.4959, 0, 0.8483], ["Ti", "1b", 0.5548, 0.5, 0.4867], ["Fe", "1a", 0.3829, 0, 0.2266], ["Fe", "1a", 0.8883, 0, 0.6058], ["Fe", "1b", 0.0582, 0.5, 0.3303], ["Fe", "1b", 0.1662, 0.5, 0.7283], ["Fe", "1b", 0.673, 0.5, 0.1131], ["P", "1a", 0.2595, 0, 0.5266], ["P", "1a", 0.7559, 0, 0.2911], ["P", "1b", 0.3026, 0.5, 0.0515], ["P", "1b", 0.788, 0.5, 0.8071]], "relaxed_in": "r²SCAN", "starting_structure": "a calculated one from the Materials Project"}, "ground_state": {"method": "r²SCAN", "program": "our DFT code", "energy_above_hull_meV_per_atom": 27, "magnetic_order": "antiferromagnetic"}, "notes_on_the_results": {"notes": ["The remaining notes are on the crystal's structure and ground state.", "Against the structure on which the magnetic orders were first compared, the lowest one's relaxation shifts atoms by up to 0.04 Å."]}, "run_times": {"this_property": ["Our DFT code, r²SCAN single point with Bader charges (24 atoms, 294 k-points, spin-polarised): 5.5 min on 16 vCPUs (AMD EPYC)."]}}